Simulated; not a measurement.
{"formula": "BaNi2AsP", "space_group": "I4mm", "property": "relaxed structure and formation energy", "method": {"name": "r²SCAN", "program": "dft", "known_error": "On compounds other than oxides and halides in our tests, it missed measured formation enthalpies by 0.06 eV per atom and volumes by 1.6% on average. Its competing phases and elements may have used any of our builds. Put on one zero, their energies agreed within 0.13 meV per atom in nine of ten, but about one magnetic run in fifty ended in another state."}, "notes": ["A learned potential took the relaxation's first steps, and DFT finished it. No distortion of lower symmetry was looked for, except any that an order of spins or orbitals brings, so the crystal may be unstable against one.", "The hull is built from a list of measured and predicted phases of these elements, in the same method. Most of those were relaxed by a learned potential and then loosely by DFT, which in a few left the potential's cell as it was.", "In our tests the cohesive energies of 22 transition metals missed by 0.4 eV per atom on average, and a compound carries its elements' errors in proportion.", "The states at the Fermi level are averaged over about 0.1 eV.", "Our list of phases has no other structure of this formula, so none was compared."], "values": {"formation_energy_eV_per_atom": -0.815, "energy_above_hull_meV_per_atom": 66, "cohesive_energy_eV_per_atom": 4.33, "band_gap_eV": 0.0, "states_at_fermi_level_per_eV_per_atom": 0.69, "unenhanced_sommerfeld_coefficient_mJ_per_K2_per_mol_of_atoms": 1.63, "density_g_per_cm3": 6.24, "volume_Å3_per_atom": 19.19, "magnetic_order": "none", "dimensions_of_bonding": 3, "is_polar": true, "nearest_neighbours_Å": {"Ni–P": 2.23, "Ni–As": 2.34, "Ba–As": 3.4}, "neighbours": {"Ba": "4 As at 3.40 Å and 4 P at 3.40 Å [BaAs₄P₄ cube; 1 more As at 4.14 Å]", "Ni": "2 P at 2.23 Å, 2 As at 2.34 Å and 4 Ni at 2.82 Å [NiP₂As₂ tetrahedron, angles 104 to 126°]", "As": "4 Ni at 2.34 Å and 4 Ba at 3.40 Å", "P": "4 Ni at 2.23 Å and 4 Ba at 3.40 Å"}, "shortest_distances_of_other_pairs_Å": {"Ba–Ni": 3.53, "Ba–Ba": 3.98}, "lowest_mixture_of_other_formulas": [{"formula": "BaNi9P5", "space_group": "P6_3/mmc", "share_of_atoms": 0.6, "formation_energy_eV_per_atom": -0.716, "structure_is_from": "the Materials Project"}, {"formula": "BaAs", "space_group": "P-62m", "share_of_atoms": 0.16, "formation_energy_eV_per_atom": -1.3, "structure_is_by_analogy": true}, {"formula": "Ba3As4", "space_group": "Fdd2", "share_of_atoms": 0.14, "formation_energy_eV_per_atom": -1.203, "structure_is_by_analogy": true}, {"formula": "BaNi2As2", "space_group": "I4/mmm", "share_of_atoms": 0.1, "formation_energy_eV_per_atom": -0.748, "structure_is_from": "the Materials Project"}], "energy_above_that_mixture_meV_per_atom": 66}, "structure": {"cell": {"a": 3.983, "c": 12.095}, "sites": [["Ba", "2a", 0, 0, 0], ["Ni", "4b", 0, 0.5, 0.2409], ["As", "2a", 0, 0, 0.3423], ["P", "2a", 0, 0, 0.6578]], "relaxed_in": "r²SCAN", "before_relaxation": {"source": "a calculated one from the Open Quantum Materials Database", "space_group": "I4mm", "cell": {"a": 4.048, "c": 11.877}, "sites": [["Ba", "2a", 0, 0, 0], ["Ni", "4b", 0, 0.5, 0.2414], ["As", "2a", 0, 0, 0.3444], ["P", "2a", 0, 0, 0.658]]}}, "notes_on_the_results": {"notes": ["Through its 4 As and 4 P, Ba shares faces with 4 Ba, edges with 4 Ba and 8 Ni, and corners with 16 Ni. Through its 2 As and 2 P, Ni shares edges with 4 Ba and 4 Ni, and corners with 8 Ba and 4 Ni (Ni–As/P–Ni 117 to 126°).", "The formation energy is relative to bcc Ba, ferromagnetic fcc Ni, black As (not its usual form) and black P (measured enthalpies usually start from red P or else from white P, which lies higher).", "No lower state came from starting with parallel or opposed spins."]}, "run_times": {"relaxation_and_ground_state": ["The learned potential PET-OMat, first guess at the structure, which DFT may not use (5 atoms): 9 s on 4 vCPUs (AMD EPYC).", "r²SCAN single point, 12 runs: from 7 s (5 atoms, 400 k-points, light settings) to 27 s (10 atoms, 200 k-points, spin-polarised, light settings) on 4 vCPUs (AMD EPYC), summing to 3.1 min.", "r²SCAN relaxation, 2 runs (5 atoms, 5 steps): 18 s (400 k-points) and 23 s (972 k-points) on 4 vCPUs (AMD EPYC).", "r²SCAN single point with band energies (5 atoms, 512 k-points, bands at 210 k-points): 30 s on 4 vCPUs (AMD EPYC).", "Together these used 18 vCPU-minutes."]}}